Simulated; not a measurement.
{"film": "amorphous In–Ga–Zn oxide (In:Ga:Zn = 5:1:3)", "defect": "one H in an oxygen vacancy", "method": "Plane-wave PAW DFT in VASP 6.6.1, with the potentials In_d, Ga_d_GW, Zn, O and H, at 450 eV, in a periodic amorphous cell of about 72 metal atoms, made self-consistent at the one k-point (¼, ¼, ¼). Each run begins with a rough one in PBEsol, which in a charged cell gives a BRMIX warning, as it starts from neutral atoms. Every run is a single point at a structure that r²SCAN relaxed in our DFT code, in a cell that a learned potential had quenched. A defect's structure is a minimum from a search about one site. It needn't be the lowest there, nor its charge the stable one. The cell has one defect for about 100 O, and a uniform background cancels any charge. Its O are matched to the perfect film's by the least movement, which also names any vacant site, and a distance from the defect is from the nearest of that site and its H. r²SCAN and LAK are meta-GGAs, and HSE06 is a screened hybrid. A quadrupole coupling, as NMR sees it, is C_Q = eQV_zz/h, where V_zz is the largest principal value in size of the electric field gradient at the nucleus, with the atoms at rest and no spin. η is that tensor's asymmetry, from 0 to 1, and near 1 the sign of C_Q means little. Q is 2.85783 for ²H, −25.58 for ¹⁷O, 772 for ¹¹⁵In, 107 for ⁷¹Ga and 122 for ⁶⁷Zn, in mb (Pyykkö, Mol. Phys. 116, 1328, 2018), the last good to 8%. The cores are frozen, so their polarisation is left out. The atoms described are any H, any hydroxyl's O, the nearest metal to any H on metal and, where electrons are trapped, the nearby metal or pair of metals whose spheres gain most s electrons in r²SCAN. Beside an H, those must also match the metals that hold the electrons in our DFT code. If that leaves no O or no metal, the most changed one is added, which is that within 4 Å whose 1s level the defect moves most, up or down. In, Ga and Zn count as bonded to O within 2.65, 2.35 and 2.5 Å, and to H within 2.45, 2.2 and 2.25, and H to O within 1.3.", "film's_making": "The film is modelled by 6 cubic, periodic and stoichiometric cells of 168 atoms, with no surface and no hydrogen of their own. A learned potential cooled each from a melt, at 10 K/ps from 1,900 to 700 K, at no pressure. 2 more of this film's cells were dropped for beginning to crystallise. r²SCAN relaxed the cells to zero pressure, though a cube keeps a shear stress of about 1 GPa, and aged them: it put a vacancy (neutral, and +2) or a proton at each O, or a hydride beside each metal atom, relaxed, undid that and relaxed again, and kept any form that was over 0.04 eV lower with no O–O or metal–metal bond. A wider search can still find lower ones. A sputtered or ALD film isn't made so, and its structure may differ.", "known_errors": "Against PySCF's r²SCAN with all electrons in 11 small molecules, the gradients at In, Ga and Zn were on average 10 to 12% too small with the usual potentials, and 2 to 4% with semicore ones, which free the next s and p shells. With either they were about 4% too small at O, and 3% too large at H. In four cells of amorphous InGaZnO₄, semicore potentials raised In's by 10%, Ga's by 9% and Zn's by 4%. No value here is corrected for that. In five defects' cells with the usual potentials, a cutoff of 600 eV or four k-points moved an element's in r²SCAN by under 1% on average. No larger cell was tried, and no second code has repeated a film.", "lab_check": "Against seven measured couplings of Zn, Ga and O in crystalline oxides and hydroxides, r²SCAN's median miss was 20%, which misses our bar of 15%, LAK's 20% and HSE06's 18%. r²SCAN's were 20 to 26% too small at three Ga, 43% at the one Zn, and up to 17% too large at three O. With semicore potentials, which we tried afterwards, its median miss was 18%. We found none at In or H, or in a film.", "series": "Quadrupole couplings: single H atoms in oxygen vacancies in amorphous In–Ga–Zn oxide (In:Ga:Zn = 5:1:3)", "cell": {"name": "cell 3, site 164", "atoms_with_no_defect": "In40 Ga8 Zn24 O96", "side_Å": 12.96, "film's_density_g/cm³": 6.31}, "charge": "+1", "hydrogen_is": "H on metal", "metals_about_the_vacant_site_in_the_perfect_film": "In3Ga", "atoms_within_4_Å_of_the_defect_or_described_below,_by_their_numbers_in_this_cell,_xyz_in_Å": "the vacant site: -0.13 -0.05 0.03; H 167: 0.00 0.00 0.00; Ga 45: 0.78 0.59 -1.44; In 5: 0.45 -1.61 1.50; In 21: -1.36 1.12 1.57; In 17: -1.88 -1.17 -1.06; O 165: -0.73 -0.02 -2.45; O 131: -2.70 0.51 -0.01; O 72: -1.51 -0.93 2.10; O 90: 1.83 -0.03 1.92; O 123: 2.24 1.37 -0.52; O 132: -0.77 -2.67 0.00; O 140: -0.04 2.62 1.06; O 100: 2.01 -0.89 -1.81; O 129: 0.21 2.39 -2.09; In 39: 3.20 -0.46 0.11; O 146: 2.10 -2.41 0.53; In 10: 2.13 2.73 0.96; Zn 62: -0.24 3.69 -0.75; Zn 53: 2.08 -2.87 -1.40; Zn 69: -1.64 1.82 -2.96; O 111: -3.41 -2.16 0.29", "nuclei": [{"nucleus": "²H of atom 167", "is": "an H on metal", "neighbours_(and_how_many_O_each_metal_has)": "Ga at 1.74 Å (4 O), In at 2.25 Å (5 O), In at 2.36 Å (5 O); nearest O at 2.56 and 2.66 Å", "C_Q_MHz": {"r²SCAN": 0.043, "LAK": 0.045, "HSE06": 0.046}, "η": {"r²SCAN": 0.15, "LAK": 0.16, "HSE06": 0.16}}, {"nucleus": "¹⁷O of atom 132", "is": "the most changed O within 4 Å", "neighbours_(and_how_many_O_each_metal_has)": "Zn at 1.98 Å (4 O), In at 2.14 Å (5 O), In at 2.20 Å (5 O), In at 2.27 Å (6 O)", "from_the_defect_Å": 2.69, "in_the_perfect_film": "Zn at 1.94 Å (4 O), In at 2.19 Å (6 O), In at 2.22 Å (6 O), In at 2.22 Å (6 O)", "moved_from_there_Å": 0.12, "in_the_perfect_film_in_r²SCAN": {"C_Q_MHz": 2.77, "η": 0.2}, "C_Q_MHz": {"r²SCAN": 2.84, "LAK": 2.76, "HSE06": 2.9}, "η": {"r²SCAN": 0.52, "LAK": 0.54, "HSE06": 0.54}}, {"nucleus": "⁷¹Ga of atom 45", "is": "the nearest metal to an H on metal", "neighbours": "O at 1.90, 1.92, 1.96 and 1.99 Å; H at 1.74 Å; nearest metal In at 3.07 Å", "from_the_defect_Å": 1.74, "in_the_perfect_film": "O at 1.88, 1.93, 1.93, 1.98 and 2.01 Å; nearest metal In at 3.08 Å", "moved_from_there_Å": 0.04, "in_the_perfect_film_in_r²SCAN": {"C_Q_MHz": -15.4, "η": 0.6}, "C_Q_MHz": {"r²SCAN": -21.9, "LAK": -22.1, "HSE06": -23.0}, "η": {"r²SCAN": 0.92, "LAK": 0.92, "HSE06": 0.92}}], "other_atoms_within_4_Å": {"columns": "the atom (and its neighbours), its distance from the defect in Å, C_Q in MHz in the perfect film in r²SCAN, the same here in r²SCAN, LAK and HSE06, and η here in r²SCAN", "rows": ["In 5 (5 O and 1 H, was 6 O) 2.22 151 260 259 276 0.75", "In 21 (5 O and 1 H, was 5 O) 2.29 233 -294 -292 -310 0.22", "In 17 (5 O, was 6 O) 2.35 -81 147 146 153 0.56", "O 165 (InGaZn2) 2.55 1.98 2.78 2.58 2.95 0.67", "O 131 (In3Zn) 2.64 -2.76 -3.00 -2.90 -3.10 0.77", "O 72 (In3Zn) 2.64 3.65 4.34 4.08 4.57 0.07", "O 90 (In2Ga) 2.66 3.52 3.67 3.46 3.82 0.55", "O 123 (In2Ga) 2.68 -3.38 -3.95 -3.80 -4.07 0.88", "O 140 (In2Zn2) 2.82 2.15 2.41 2.20 2.61 0.94", "O 100 (In2GaZn) 2.85 2.59 2.65 2.44 2.79 0.59", "O 129 (InGaZn2) 3.18 3.23 3.16 3.05 3.28 0.05", "In 39 (6 O) 3.24 215 252 250 265 0.59", "O 146 (In2Zn2) 3.24 -3.06 -2.99 -2.82 -3.06 0.26", "In 10 (5 O) 3.59 -334 -346 -344 -368 0.40", "Zn 62 (4 O) 3.78 24.4 25.2 25.6 25.8 0.85", "Zn 53 (4 O) 3.81 -12.3 12.7 13.0 13.2 0.91", "Zn 69 (5 O) 3.83 -10.3 -8.0 -8.2 -8.3 0.70", "O 111 (In4) 3.91 2.50 2.63 2.54 2.70 0.80"]}, "run_times": ["r²SCAN ground state, with core levels and field gradients, in VASP, 2 runs (168 atoms): 543 to 755 s each on 16 vCPUs (Intel Xeon).", "LAK ground state, with core levels and field gradients, in VASP (168 atoms): 717 s on 16 vCPUs (Intel Xeon).", "HSE06 ground state, with core levels and field gradients, in VASP (168 atoms): 2,399 s on 16 vCPUs (Intel Xeon)."]}